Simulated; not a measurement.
{"formula": "Ca", "space_group": "Fm-3m", "property": "the elastic constants, and the bulk, shear and Young's moduli, in HSE06", "method": {"name": "small strains in HSE06, starting from the crystal as relaxed in HSE06", "program": "dft", "run_in": "HSE06", "as_run": ["The DFT code strained the relaxed crystal in HSE06. Its stresses are corrected for a coarse k-mesh by runs of r²SCAN. r²SCAN has next to no gap there, so that correction is rough."], "in_general": "The crystal is relaxed in HSE06, with D3 dispersion if its ground state is in HSE06+D3 or has layers, chains or molecules, and strained slightly along each independent direction, in its magnetic order. Each cell's atoms are relaxed on a coarse k-mesh, and r²SCAN's change of stress on a fine one corrects for that, except in magnetic, correlated or nearly gapless insulators. The moduli are Hill's means at 0 K. The DFT code relaxes the crystal and each strained cell's atoms, and gives the stresses. Our own scripts combine them and fit the constants."}, "caution": "Some of these results are doubtful; see the notes after them.", "values": {"bulk_modulus_in_HSE06_in_GPa": 17, "shear_modulus_in_HSE06_in_GPa": 10, "Young's_modulus_in_HSE06_in_GPa": 25}, "structure": {"cell": {"a": 5.595}, "sites": [["Ca", "4a", 0, 0, 0]], "relaxed_in": "HSE06", "starting_structure": "a measured one from the Crystallography Open Database"}, "notes_on_the_results": {"notes": ["The DFT code strained the relaxed crystal in HSE06. Its stresses are corrected for a coarse k-mesh by runs of r²SCAN. r²SCAN has next to no gap there, so that correction is rough.", "Elastic constants in GPa (atoms relaxed under strains of about 2%): C₁₁ = 22.6, C₁₂ = 14.2, C₄₄ = 17.3.", "A polycrystal, by Hill's mean: bulk modulus 17.0 GPa, shear modulus 9.9 GPa, Young's modulus 24.8 GPa, Poisson's ratio 0.26. The crystal is so anisotropic that the mean is only a rough guide, since Reuss's and Voigt's bounds put the shear modulus between 7.7 and 12.0 GPa.", "With 1,331 k-points on the coarse mesh in place of 1,024, the bulk and shear moduli are 16.9 and 9.5 GPa, and single strains' stiffnesses move by up to 5%.", "Held at the hybrid's lattice and not its own, and with its atoms relaxed, r²SCAN gives a bulk modulus of 16.9 GPa and a shear modulus of 8.9 GPa."], "on_the_method": {"caveats": ["With 1,331 k-points on the coarse mesh in place of 1,024, the bulk and shear moduli are 16.9 and 9.5 GPa, and single strains' stiffnesses move by up to 5%."]}}, "run_times": {"this_calculation": ["r²SCAN relaxation in a fixed cell for the elastic constants (1 atom, 21×21×21 k-mesh, 1 step): 3 s on 4 vCPUs (AMD EPYC).", "r²SCAN relaxation in a fixed cell for the elastic constants, 2 runs (1 atom, 21×21×21 k-mesh, 1 step): 4 to 8 s each on 16 vCPUs (AMD EPYC).", "HSE06 relaxation in a fixed cell for the elastic constants, 2 runs (1 atom, 1,024 k-points, 1 step): 28 to 45 s each on 16 vCPUs.", "r²SCAN single point for the elastic constants, 6 runs (1 atom): from 2 s (1,024 k-points) to 9 s (21×21×21 k-mesh) on 4 vCPUs, summing to 26 s.", "HSE06 single point for the elastic constants, 2 runs (1 atom, 11×11×11 k-mesh): 16 to 39 s each on 16 vCPUs.", "Together these used 39 vCPU-minutes."]}}